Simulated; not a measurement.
{"formula": "Ca2La3Si3O13", "space_group": "P6_3/m", "property": "orbital make-up of the electronic states", "method": {"name": "r²SCAN, with Löwdin's projections of the states", "program": "our DFT code", "known_error": "In our tests on 61 crystals, our DFT code and VASP agreed within 0.05 eV on a centre and 1 point on a share nine times in ten, but another choice of orbitals often changes a share by 10 to 60% of itself, and typically moves a centre by 0.1 eV, or by 0.3 for an early metal's d and 0.7 for a metal's p."}, "notes": ["Our DFT code projects the states on free atoms' orbitals, made orthogonal by Löwdin's method, and our own script averages over energy, so counts and shares are approximate.", "A shell's centre is the mean energy of the middle 80% of its filled states, over all its element's atoms, and its marks are the means around their 10% and 90% points. Its count includes its share of the bonds, so a formally empty shell has one too.", "What a shell has below the lowest energy that is counted, as in the 2s bands of N, O and F, is left out, so its count can be short.", "Energies are from the valence-band top, and states are counted down to −12 eV. A shell may have gaps between its marks, so its centre is a mean and needn't be a level. Weight in a distant band can pull a mark far out, and the centre too.", "The shares of the highest filled and the lowest empty state are means over any states that are degenerate with them. Those within 0.3 eV can differ, since a flatter band nearby can outweigh that state.", "The rest of the states lies in shells that aren't named, such as most elements' outer s, or in no orbital, as between the atoms. Most metals' empty p shells aren't projected on, so their neighbours' counts and shares take in part of that weight.", "The empty d shell of Ca is projected on for the shares, and not for the counts.", "The d shells of Ca and La are wide enough to take in part of the neighbours' states, so their weight in the filled states can be too high.", "The f shell of La is empty in the free atom, so its count is mixed in from other states, and its weight in the filled states depends much on the projection.", "The remaining notes are on the crystal's structure and ground state.", "Where the moments lie on non-metals, the gap in r²SCAN can be far narrower than a hybrid functional's.", "r²SCAN can choose the wrong magnetic order, or give one to a crystal that really has none."], "caution": "The crystal's structure or ground state is in some doubt; see the notes after the results.", "values": {"filled_shells": {"La 5d": {"electrons_per_atom": 1.1, "centre_eV": -2.4, "lower_mark_eV": -4.3, "upper_mark_eV": -0.8}, "La 4f": {"electrons_per_atom": 0.2, "centre_eV": -1.44, "lower_mark_eV": -3.7, "upper_mark_eV": -0.2}, "Si 3p": {"electrons_per_atom": 0.9, "centre_eV": -3.38, "lower_mark_eV": -4.0, "upper_mark_eV": -2.0}, "O 2p": {"electrons_per_atom": 5.0, "centre_eV": -1.83, "lower_mark_eV": -4.1, "upper_mark_eV": -0.3}}, "shares_within_0.3_eV_of_the_valence_band_top_percent": {"O 2p": 94, "La 4f": 1, "La 5d": 1, "Ca 3d": 1, "the rest": 2}, "shares_within_0.3_eV_of_the_conduction_band_bottom_percent": {"O 2p": 91, "La 5d": 5, "La 4f": 2, "the rest": 2}, "shares_of_the_highest_filled_state_percent": {"O 2p": 94, "La 4f": 1, "La 5d": 1, "Ca 3d": 1, "the rest": 3}, "shares_of_the_lowest_empty_state_percent": {"O 2p": 91, "La 5d": 3, "La 4f": 2, "Ca 3d": 1, "the rest": 2}, "other_spins_edge_below_the_valence_band_top_eV": 0.03, "other_spins_edge_above_the_conduction_band_bottom_eV": 5.26, "top_and_bottom_have_opposite_spins": false}, "structure": {"cell": {"a": 9.677, "c": 7.103}, "sites": [["Ca", "4f", "1/3", "2/3", 0.0023], ["La", "6h", 0.0144, 0.2669, 0.25], ["Si", "6h", 0.4008, 0.3701, 0.25], ["O", "2a", 0, 0, 0.25], ["O", "6h", 0.1598, 0.6674, 0.25], ["O", "6h", 0.5374, 0.1321, 0.25], ["O", "12i", 0.0876, 0.336, 0.5699]], "relaxed_in": "r²SCAN", "starting_structure": "a calculated one from the Alexandria database"}, "ground_state": {"method": "r²SCAN", "program": "our DFT code", "energy_above_hull_meV_per_atom": 57, "magnetic_order": "ferromagnetic", "kind_of_order_is_decided_in_this_method": false}, "notes_on_the_results": {"notes": ["The remaining notes are on the crystal's structure and ground state.", "The magnetic order is undecided, since the lowest states are too close to rank with confidence."]}, "run_times": {"this_property": ["Our DFT code, r²SCAN single point with density of states, 2 runs (42 atoms, 4×4×4 k-mesh, 392-point k-mesh for the density of states, spin-polarised): 1.9 to 2.1 min each on 16 vCPUs (AMD EPYC).", "Of these, the runs added for the analysis of the shells (methods run: r²SCAN) used 31 vCPU-minutes.", "Of these, the runs added for the analysis of the band edges (methods run: r²SCAN) used 33 vCPU-minutes.", "A calculation may also rest on runs that weren't added for it."]}}